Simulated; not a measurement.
{"formula": "Nb2PtSe2S4", "space_group": "C2/m", "property": "one free layer's structure and bands, and the energy to peel it off the crystal", "method": {"name": "r²SCAN+rVV10", "program": "dft", "known_error": "In our tests its exfoliation energies lay within the wide scatter of measurements for three crystals and 35% under the one measurement for a fourth, and of gapless layers only graphene has been compared, whose work function it put 0.3 eV too low."}, "notes": ["The layer's values leave out spin–orbit coupling.", "The shortest contact between the crystal's layers is S–S.", "The layer was relaxed with about 14 Å of vacuum between its images, keeping its symmetry, and wasn't tested for distortions or unstable vibrations. Its cell is converged to about 0.3% by its stress, with any steps made between relaxations in fixed cells.", "The space group and the ground state are the bulk crystal's, as are the sizes of the errors in the later notes, though their warnings about the method hold for the layer too."], "structure": {"free_layer": {"layer_group_in_its_standard_setting": "c2/m11", "cell": {"a": 3.317, "b": 9.328, "gamma": 100.24}, "columns": ["element", "x", "y", "height_Å"], "atoms": [["Pt", 0.0, 0.0, 0.0], ["Nb", 0.3497, 0.6994, -0.411], ["Nb", 0.6503, 0.3006, 0.411], ["Se", 0.1069, 0.2138, -1.467], ["Se", 0.8931, 0.7862, 1.467], ["S", 0.9178, 0.8356, -1.769], ["S", 0.7593, 0.5187, -1.257], ["S", 0.2407, 0.4813, 1.257], ["S", 0.0822, 0.1644, 1.769]], "relaxed_in": "r²SCAN+rVV10"}, "bulk_crystal": {"cell": {"a": 12.254, "b": 3.311, "c": 9.965, "beta": 115.24}, "sites": [["Pt", "2a", 0, 0, 0], ["Nb", "4i", 0.3196, 0, 0.7078], ["Se", "4i", 0.0017, 0, 0.2472], ["S", "4i", 0.2093, 0, 0.1247], ["S", "4i", 0.3322, 0, 0.4532]], "relaxed_in": "r²SCAN+rVV10", "starting_structure": "a calculated one from the Open Quantum Materials Database"}}, "values": {"exfoliation_energy_meV_per_Å2": 23.1, "exfoliation_energy_meV_per_atom": 78, "layer_band_gap_eV": 0.0, "layer_states_at_fermi_level_per_eV_per_atom": 0.14, "layer_work_function_eV": 5.42, "layer_magnetic_order": "none", "layer_thickness_between_outermost_nuclei_Å": 3.54, "layer_strain_when_freed_percent": {"least": -0.3, "greatest": 0.2}, "layer_spacing_in_the_crystal_Å": 6.0, "shortest_contact_between_layers_Å": 3.47}, "ground_state": {"method": "r²SCAN+rVV10", "program": "dft", "energy_above_hull_meV_per_atom": 30, "magnetic_order": "none"}, "run_times": {"this_property": ["r²SCAN+rVV10 single point, 14 runs (9 atoms): from 12 s (102 k-points, cell with vacuum) to 39 s (1,122 k-points) on 16 vCPUs, summing to 6.5 min.", "r²SCAN+rVV10 relaxation in a fixed cell, 4 runs (9 atoms, 102 k-points, cell with vacuum): from 18 s (4 steps) to 20 s (6 steps) on 16 vCPUs (AMD EPYC), summing to 76 s.", "r²SCAN+rVV10 single point with band energies (9 atoms, 102 k-points, bands at 114 k-points, cell with vacuum): 20 s on 16 vCPUs (AMD EPYC).", "Together these used 2.1 vCPU-hours."]}}